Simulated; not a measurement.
{"formula": "Y4InN3", "space_group": "P6_3/mmc", "property": "plasma frequency and Fermi velocity", "method": {"name": "r²SCAN", "program": "The DFT code and BoltzTraP2 26.3.1", "known_error": "In our tests on 28 metals, its plasma frequencies missed the measured ones by 13% in the median and were mostly too high, most of all in the magnets Fe and FeSn, at 1.7 and 2.6 times the measured."}, "notes": ["BoltzTraP2 interpolated the bands from 7776 irreducible k-points. The sums over the Fermi surface are at 300 K, without spin–orbit coupling. The plasma frequency is Drude's, unscreened. All electrons are taken to have one mean free path λ, which isn't calculated. Correlations that make electrons heavier are left out."], "values": {"plasma_frequency_eV": 3.62, "rms_fermi_velocity_1e5_m_per_s": 6.3, "resistivity_times_mean_free_path_1e-16_ohm_m2": 24.1, "lowest_plasma_frequency_eV": 0.88, "highest_plasma_frequency_eV": 4.4, "resistivity_times_mean_free_path_along_best_axis_1e-16_ohm_m2": 16.5, "resistivity_times_mean_free_path_along_worst_axis_1e-16_ohm_m2": 361}, "structure": {"cell": {"a": 3.494, "c": 27.04}, "sites": [["Y", "4e", 0, 0, 0.1524], ["Y", "4f", "1/3", "2/3", 0.0506], ["In", "2c", "1/3", "2/3", 0.25], ["N", "2a", 0, 0, 0], ["N", "4f", "1/3", "2/3", 0.6066]], "relaxed_in": "r²SCAN", "starting_structure": "a calculated one from the Open Quantum Materials Database"}, "ground_state": {"method": "r²SCAN", "program": "dft", "energy_above_hull_meV_per_atom": 31, "magnetic_order": "none"}, "notes_on_the_results": {"notes": ["The plasma frequency is 4.40 eV in the ab plane and 0.88 along c, with a root mean square of 3.62.", "The resistivity times λ is 16.5 × 10⁻¹⁶ Ω m² in the ab plane and 361 along c, with a harmonic mean of 24.1."]}, "run_times": {"this_property": ["r²SCAN single point with band energies, 18 runs (16 atoms, 242 k-points): from 9 s (bands at 42 k-points) to 60 s (bands at 1,556 k-points) on 16 vCPUs (AMD EPYC), summing to 10 min.", "BoltzTraP2, band interpolation and Boltzmann transport, 6 runs (16 atoms, 4 bands): from 3 s (80 irreducible k-points) to 83 s (2,964 irreducible k-points) on 4 vCPUs (Intel Xeon), summing to 1.9 min.", "BoltzTraP2, band interpolation and Boltzmann transport (16 atoms, 4 bands, 7,776 irreducible k-points): 7.1 min on 32 vCPUs (AMD EPYC).", "Together these used 6.7 vCPU-hours."]}}